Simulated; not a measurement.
{"formula": "Mn2ZnN", "space_group": "Cmcm", "property": "magnetic moments under pressure", "method": {"name": "r²SCAN, from cells of slightly less and more volume with the shape and atoms relaxed, at 0 K", "program": "dft", "known_error": "In our tests of r²SCAN on three strongly magnetic metals, the net moment's fall with pressure was within 12% of the measured one in two of them, but three times too small in YFe₂, and in 29 crystals whose d ln m/d ln V was 1 or more, another meta-GGA found no magnetic order in half, and typically differed by a factor of two in the rest."}, "notes": ["r²SCAN can give V, Cr or Mn moments that are too large, or that the real metal lacks, and may then make it far too soft. In one test, on ten metals in which a third or more of the atoms were of those elements and had at least 1 μB, three bulk moduli were 24 to 43% below the measured ones, and the rest within 18%.", "The remaining notes are on the crystal's structure and ground state.", "r²SCAN can give a metal moments that are too large, or that the real one lacks, and can choose the wrong order.", "r²SCAN's large moments on Mn made several metals' volumes over 5% too large in our tests."], "structure": {"cell": {"a": 2.997, "b": 4.801, "c": 13.096}, "sites": [["Mn", "8f", 0, 0.3342, 0.0876], ["Zn", "4c", 0, 0.68, 0.25], ["N", "4a", 0, 0, 0]], "relaxed_in": "r²SCAN", "starting_structure": "a calculated one from the Open Quantum Materials Database"}, "values": {"log_moment_slope_with_log_volume": 0.88, "hydrostatic_bulk_modulus_GPa": 101}, "ground_state": {"method": "r²SCAN", "program": "dft", "energy_above_hull_meV_per_atom": 16, "magnetic_order": "antiferromagnetic"}, "notes_on_the_results": {"notes": ["With 2% less and more volume (steps of 0.02 in ln V), and the shape and atoms relaxed, in the same magnetic order, the pressure changes by +2.13 and −1.93 GPa, which is a bulk modulus of 101 GPa. Each 1% of volume changes a by 0.35%, b by 0.31% and c by 0.35%.", "The integral of the spin density's size, which is 1.85 μB per atom, changes by −1.81% when squeezed and by +1.73% when stretched, so d ln m/d ln V is 0.88.", "The remaining notes are on the crystal's structure and ground state.", "The crystal's relaxation began in space group P6_3/mmc with 8 atoms in the primitive cell, and didn't keep that symmetry."]}, "run_times": {"this_property": ["r²SCAN relaxation in a fixed cell, 6 runs (16 atoms, 468 k-points, spin-polarised): from 10 s (1 step) to 2.0 min (3 steps) on 16 vCPUs, summing to 4.8 min."]}}